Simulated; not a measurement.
{"material": "amorphous SiO₂/largely crystalline HfO₂ with an oxide layer of 50% Mo and 50% Ta", "family": "dipole layers between amorphous silica and largely crystalline hafnia", "design": {"dopant": "Mo", "codopant": "Ta", "share": 50}, "added_cations_1e14_per_cm2": {"Mo": 3.63, "Ta": 3.63}, "method": "Learned potentials made this structure. NEP89 quenched the two films, and PET-MAD relaxed them, and then, with every mass set to 25 u, melted the middle of the stack at 5000 K, held it at 3200 K for 4.5 ps, cooled it to 1400 K in 9 ps and then to 100 K, and relaxed it. r²SCAN at 500 eV (PAW, Γ point, dipole correction) then relaxed it for up to 12 steps, towards 0.12 eV/Å. Atoms tagged 0 stayed where the potentials put them, and those tagged 2 moved as one body. The undoped stacks' and crystalline oxides' values were calculated beforehand in the DFT code, with the same PAW files. A threshold shift is the vacuum step of a blank, which is the same stack with a layer of HfO₂, less this stack's.", "check_against_measurements": "This method missed its check: for six elements, differences between mean shifts were 0.32 V off, where 0.25 was allowed and predicting no change gives 0.44. That supports a large change's direction, and not its size. The other quantities are unchecked. No measured shift was compared for Mo.", "limits": "There is no silicon channel, gate metal or fixed charge, and the layer was put at the interface by hand. The potentials have no explicit long-range electrostatics. PET-MAD's energies favour large dipoles more than r²SCAN's do, so it probably exaggerates differences between layers. The slab's free faces can set its gap. The melt's height is fixed by an assumed volume for each oxide, which the added thickness mostly repeats.", "note": "This is one small glass. Its step scatters from glass to glass by 0.6 to 1.2 V, depending on the layer, so only the mean of many is a prediction. A state's shares are as the DFT code divides it among the atoms, and another division would give other shares.", "zero_of_the_shifts": "The blank only adds HfO₂ to HfO₂, which should shift nothing, yet its vacuum step lies 0.26 ± 0.05 V from that of the stack with no layer, for an unknown cause. So the zero of these shifts is unsure by about that much, and those from the blank were mostly more negative than the measured ones.", "threshold_shift_of_all_cells_V": {"mean": -0.344, "standard_error": 0.074, "cells": 125, "mean_from_the_stack_with_no_layer": -0.078}, "r2SCAN": {"vacuum_step_hafnia_less_silica_eV": 0.291, "slab_gap_eV": 1.66, "highest_filled_state_shares": {"Si": 0.0, "O": 0.95, "Hf": 0.05, "Mo": 0.0, "Ta": 0.0}, "lowest_empty_state_shares": {"Si": 0.01, "O": 0.38, "Hf": 0.0, "Mo": 0.6, "Ta": 0.0}, "threshold_shift_V": -0.688, "largest_force_left_eV_per_angstrom": 0.371, "dopants": {"Mo": {"effective_coordination_number": 4.17, "oxygen_bond_angstrom": 1.805, "share_of_its_oxygens_on_Si": 0.18, "share_of_its_oxygens_on_Hf": 0.47}, "Ta": {"effective_coordination_number": 5.22, "oxygen_bond_angstrom": 1.947, "share_of_its_oxygens_on_Si": 0.14, "share_of_its_oxygens_on_Hf": 0.81}}, "Si_O_Si_bridges": 43, "oxygens_on_one_Si": 10, "O_O_bonds": 0}, "structure_from_the_learned_potentials": {"cell_angstrom": [10.5, 10.5, 31.0], "elements": "Si O O Si Si Si Si O O Si Si O Si O O O O O O Si O O Si O O O O Si O Si O Si O O O O O O Si O O O Si O Si O Si Si O Si O Si Si O O Si O O O O O O O Si O Si O O O O O O O O O O Hf O O O O O O Hf Hf O Hf Hf Hf Hf O Hf O O Hf Hf Hf O O O O O O Hf Hf O O O O O O O Hf O O Hf O O O O O Hf O Hf O O O O O O O Hf O Hf O Hf Hf O O O Hf O Hf Hf Mo O O O O O O Mo O Ta O Ta Ta O O O O Mo O O Mo O O O O O O Ta O O", "tags": "111001111100101010001101100110101000101010111000011100101001101101110101111211211211111112111211211121221121112122111221211122121221121121112211111111111111111111111111111111", "positions_angstrom": [[2.141, 0.347, 14.011], [4.494, 4.534, 10.468], [3.994, 8.42, 11.922], [3.596, 3.694, 6.477], [5.059, 10.08, 8.296], [8.523, 4.617, 11.549], [1.973, 5.77, 12.673], [9.419, 2.982, 15.386], [1.605, 5.466, 11.141], [3.418, 8.145, 13.386], [6.963, 6.134, 8.064], [6.933, 4.547, 8.354], [9.502, 9.504, 10.696], [4.485, 0.013, 5.086], [8.514, 4.203, 13.079], [4.47, 0.942, 7.6], [3.468, 5.161, 12.848], [0.477, 1.61, 7.744], [4.698, 9.013, 7.149], [1.615, 8.083, 6.935], [4.718, 2.822, 12.401], [10.391, 5.938, 9.16], [4.222, 6.594, 6.429], [1.1, 5.142, 13.879], [9.954, 4.146, 10.927], [10.227, 4.294, 7.086], [6.672, 10.283, 8.463], [5.085, 9.32, 11.182], [8.42, 10.215, 14.586], [5.058, 1.201, 6.083], [1.827, 0.928, 15.454], [3.952, 9.093, 5.685], [10.076, 0.025, 9.61], [4.401, 7.62, 5.149], [2.312, 8.982, 5.726], [0.42, 6.954, 6.863], [7.38, 2.08, 16.576], [8.428, 6.353, 7.361], [4.305, 3.209, 9.501], [5.656, 6.439, 7.172], [2.064, 7.324, 13.058], [4.059, 3.789, 8.024], [3.933, 1.573, 11.772], [3.375, 2.111, 10.315], [7.115, 3.213, 9.226], [4.502, 2.638, 5.632], [7.608, 0.792, 7.564], [0.862, 3.185, 7.561], [8.03, 2.126, 8.436], [7.486, 7.48, 10.614], [5.864, 5.071, 12.935], [0.625, 4.797, 10.045], [9.959, 5.845, 7.602], [2.048, 3.235, 6.46], [8.67, 8.363, 9.95], [10.395, 0.1, 7.997], [6.63, 6.944, 9.388], [1.39, 3.783, 8.987], [3.802, 5.15, 5.828], [4.532, 9.459, 9.662], [2.704, 1.23, 12.79], [8.996, 0.065, 7.135], [10.287, 7.367, 18.362], [4.695, 4.391, 12.066], [0.916, 9.347, 7.736], [1.14, 5.471, 15.475], [5.722, 2.437, 9.434], [6.493, 8.522, 11.372], [6.688, 1.162, 6.248], [5.834, 9.693, 13.837], [2.917, 7.122, 7.344], [8.152, 6.218, 11.396], [3.665, 10.085, 21.868], [10.427, 9.398, 16.329], [1.11, 8.698, 21.275], [6.873, 0.28, 25.914], [10.375, 3.44, 17.033], [3.222, 3.727, 18.656], [8.803, 6.056, 24.274], [3.474, 8.958, 19.584], [4.223, 4.591, 20.996], [10.067, 4.016, 23.532], [5.504, 3.672, 17.251], [9.198, 4.587, 20.016], [7.716, 3.5, 14.682], [6.341, 3.738, 19.634], [4.729, 8.44, 21.175], [6.262, 5.407, 20.933], [0.246, 2.434, 22.402], [5.4, 5.856, 24.783], [9.255, 7.605, 22.1], [5.724, 2.231, 23.008], [4.145, 5.795, 16.478], [3.713, 9.448, 24.742], [7.345, 10.399, 20.939], [10.443, 5.962, 22.932], [7.739, 7.634, 23.568], [5.45, 6.977, 19.938], [5.521, 1.542, 18.579], [5.152, 8.205, 17.609], [6.785, 4.858, 25.757], [0.43, 1.655, 17.59], [0.505, 7.557, 24.038], [5.633, 9.899, 24.723], [9.706, 7.473, 16.549], [6.638, 8.676, 21.927], [7.547, 2.723, 23.824], [6.23, 6.199, 22.909], [8.056, 4.906, 21.604], [3.718, 7.435, 22.465], [2.125, 2.52, 23.658], [1.436, 0.853, 21.718], [2.877, 0.591, 23.486], [6.198, 7.927, 24.894], [0.44, 4.422, 18.744], [10.0, 8.16, 20.159], [3.937, 2.244, 21.946], [6.518, 0.312, 23.106], [4.759, 4.143, 23.76], [7.692, 6.194, 19.404], [3.646, 6.588, 25.286], [3.031, 4.057, 22.786], [9.622, 7.892, 14.192], [3.26, 7.398, 17.316], [8.681, 9.314, 24.185], [10.025, 0.848, 23.629], [5.931, 9.613, 19.574], [9.038, 2.444, 25.863], [8.59, 3.759, 18.163], [1.974, 5.682, 23.251], [4.593, 1.334, 24.31], [1.988, 4.96, 19.776], [8.014, 1.193, 19.139], [8.315, 0.972, 24.744], [0.579, 0.007, 13.578], [10.319, 9.384, 22.988], [8.439, 4.099, 24.959], [9.598, 2.853, 20.872], [0.139, 5.976, 20.775], [6.216, 1.664, 21.104], [2.596, 7.715, 24.041], [1.592, 9.646, 23.79], [4.555, 10.26, 18.143], [4.526, 2.632, 20.068], [7.173, 2.441, 18.28], [3.24, 0.994, 19.408], [7.51, 3.673, 10.716], [9.28, 10.06, 21.305], [4.453, 7.317, 14.322], [1.687, 6.922, 15.971], [2.845, 9.505, 17.118], [9.692, 9.418, 13.359], [0.85, 9.901, 18.988], [2.162, 10.171, 20.411], [7.784, 7.618, 16.988], [1.154, 0.009, 17.082], [5.042, 5.52, 14.736], [4.191, 3.813, 14.95], [10.091, 5.512, 16.045], [8.621, 10.176, 11.947], [5.845, 10.45, 16.424], [6.661, 0.227, 14.866], [3.708, 1.787, 16.825], [2.99, 9.494, 14.15], [3.855, 3.496, 16.802], [1.612, 3.704, 21.325], [6.598, 1.874, 14.125], [4.99, 0.359, 11.691], [0.014, 8.752, 11.754], [1.75, 4.16, 16.267], [6.74, 5.149, 15.379], [6.843, 7.778, 18.645], [2.608, 6.589, 18.905], [8.193, 8.864, 19.431]]}, "structure_after_r2SCAN": {"cell_angstrom": [10.5, 10.5, 31.0], "elements": "Si O O Si Si Si Si O O Si Si O Si O O O O O O Si O O Si O O O O Si O Si O Si O O O O O O Si O O O Si O Si O Si Si O Si O Si Si O O Si O O O O O O O Si O Si O O O O O O O O O O Hf O O O O O O Hf Hf O Hf Hf Hf Hf O Hf O O Hf Hf Hf O O O O O O Hf Hf O O O O O O O Hf O O Hf O O O O O Hf O Hf O O O O O O O Hf O Hf O Hf Hf O O O Hf O Hf Hf Mo O O O O O O Mo O Ta O Ta Ta O O O O Mo O O Mo O O O O O O Ta O O", "tags": "111001111100101010001101100110101000101010111000011100101001101101110101111211211211111112111211211121221121112122111221211122121221121121112211111111111111111111111111111111", "positions_angstrom": [[2.383, 0.501, 14.092], [4.58, 4.604, 10.477], [4.15, 8.883, 12.103], [3.596, 3.694, 6.477], [5.059, 10.08, 8.296], [8.549, 4.543, 11.574], [2.058, 5.719, 12.697], [10.023, 3.509, 15.534], [1.435, 5.56, 11.207], [3.56, 8.282, 13.44], [6.963, 6.134, 8.064], [6.933, 4.547, 8.354], [9.626, 9.579, 10.806], [4.485, 0.013, 5.086], [8.56, 4.137, 13.108], [4.47, 0.942, 7.6], [3.234, 4.637, 12.735], [0.477, 1.61, 7.744], [4.698, 9.013, 7.149], [1.615, 8.083, 6.935], [5.106, 2.913, 12.408], [10.363, 5.913, 9.163], [4.222, 6.594, 6.429], [1.253, 5.496, 14.085], [9.95, 4.051, 10.9], [10.227, 4.294, 7.086], [6.672, 10.283, 8.463], [5.277, 9.459, 11.163], [8.604, 10.428, 14.59], [5.058, 1.201, 6.083], [2.338, 1.155, 15.536], [3.952, 9.093, 5.685], [10.086, 0.036, 9.61], [4.401, 7.62, 5.149], [2.312, 8.982, 5.726], [0.42, 6.954, 6.863], [8.073, 2.513, 16.818], [8.428, 6.353, 7.361], [4.347, 3.281, 9.529], [5.656, 6.439, 7.172], [2.502, 7.238, 12.86], [4.059, 3.789, 8.024], [4.29, 1.661, 11.808], [3.501, 2.203, 10.451], [7.128, 3.215, 9.228], [4.502, 2.638, 5.632], [7.608, 0.792, 7.564], [0.862, 3.185, 7.561], [8.03, 2.126, 8.436], [7.599, 7.454, 10.668], [5.654, 5.47, 12.9], [0.604, 4.785, 10.063], [9.959, 5.845, 7.602], [2.048, 3.235, 6.46], [8.881, 8.31, 10.183], [10.395, 0.1, 7.997], [6.773, 6.998, 9.38], [1.39, 3.783, 8.987], [3.802, 5.15, 5.828], [4.58, 9.468, 9.686], [3.168, 1.196, 12.884], [8.996, 0.065, 7.135], [10.908, 7.811, 18.619], [4.696, 4.441, 12.109], [0.916, 9.347, 7.736], [1.573, 5.862, 15.644], [5.729, 2.463, 9.388], [6.588, 8.515, 11.384], [6.688, 1.162, 6.248], [5.75, 10.279, 14.097], [2.917, 7.122, 7.344], [8.172, 6.146, 11.445], [4.347, 10.608, 22.103], [10.941, 9.865, 16.634], [1.8, 9.175, 21.546], [7.614, 0.83, 26.154], [10.91, 3.85, 17.266], [3.885, 4.236, 18.824], [9.544, 6.607, 24.514], [4.122, 9.436, 19.881], [4.957, 5.047, 21.231], [10.808, 4.566, 23.772], [6.065, 3.994, 17.246], [9.845, 5.045, 20.264], [8.217, 3.809, 14.974], [6.881, 4.21, 19.674], [5.438, 8.986, 21.456], [6.885, 5.894, 21.202], [0.99, 2.974, 22.658], [6.142, 6.407, 25.023], [9.97, 8.11, 22.336], [6.467, 2.779, 23.233], [4.776, 6.21, 16.626], [4.455, 9.998, 24.982], [8.06, 10.918, 21.158], [11.199, 6.511, 23.199], [8.481, 8.185, 23.807], [6.096, 7.497, 20.229], [6.112, 1.961, 18.758], [5.738, 8.617, 17.887], [7.526, 5.408, 25.997], [1.089, 2.096, 17.783], [1.246, 8.108, 24.278], [6.374, 10.449, 24.963], [10.289, 7.918, 16.829], [7.344, 9.225, 22.175], [8.288, 3.273, 24.064], [7.008, 6.735, 23.124], [8.575, 5.1, 21.768], [4.506, 7.932, 22.75], [2.866, 3.07, 23.898], [2.131, 1.361, 21.974], [3.618, 1.142, 23.726], [6.94, 8.477, 25.134], [1.087, 4.862, 18.932], [10.677, 8.678, 20.397], [4.646, 2.748, 22.205], [7.26, 0.862, 23.346], [5.5, 4.694, 24.0], [8.337, 6.672, 19.715], [4.388, 7.138, 25.525], [3.769, 4.597, 23.028], [10.176, 8.335, 14.424], [3.869, 7.807, 17.403], [9.423, 9.864, 24.425], [10.767, 1.398, 23.869], [6.597, 10.095, 19.797], [9.779, 2.994, 26.103], [9.209, 4.182, 18.446], [2.715, 6.233, 23.491], [5.335, 1.884, 24.55], [2.586, 5.46, 19.955], [8.626, 1.63, 19.365], [9.056, 1.523, 24.984], [0.761, 0.527, 13.676], [11.062, 9.939, 23.233], [9.181, 4.65, 25.198], [10.38, 3.339, 21.096], [0.802, 6.425, 21.017], [6.885, 2.183, 21.303], [3.338, 8.266, 24.281], [2.333, 10.197, 24.03], [5.147, 10.658, 18.419], [5.166, 3.092, 20.295], [7.746, 2.868, 18.517], [3.856, 1.474, 19.634], [7.514, 3.648, 10.723], [9.988, 10.573, 21.534], [4.682, 7.611, 14.407], [2.21, 7.295, 16.089], [3.45, 9.91, 17.338], [10.003, 9.765, 13.467], [1.501, 10.341, 19.234], [2.812, 10.656, 20.663], [8.378, 8.059, 17.268], [1.761, 0.432, 17.284], [5.52, 5.903, 14.826], [4.602, 4.277, 15.067], [10.594, 5.949, 16.369], [8.764, 10.261, 12.039], [6.383, 10.859, 16.677], [6.91, 0.577, 15.011], [4.106, 2.224, 17.033], [2.783, 9.455, 14.232], [4.369, 3.918, 16.971], [2.38, 4.229, 21.54], [6.907, 2.28, 14.496], [5.419, 0.535, 11.514], [0.288, 9.074, 11.871], [2.262, 4.577, 16.414], [7.293, 5.582, 15.26], [7.472, 8.254, 18.938], [3.242, 7.06, 19.016], [8.848, 9.336, 19.71]]}, "run_times": ["melt and quench of 2 cells with the learned potential PET-MAD, 64 runs (174 atoms): 3,138 to 5,772 s each on 4 vCPUs (AMD EPYC, Intel Xeon).", "r²SCAN relaxation, 128 runs (174 atoms): 139 to 947 s each on 16 vCPUs (AMD EPYC, Intel Xeon).", "HSE06 single point, 4 runs (174 atoms): 534 to 1,585 s each on 16 vCPUs (AMD EPYC, Intel Xeon)."]}